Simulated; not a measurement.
{"formula": "BaSr2RhO5", "space_group": "Immm", "property": "Raman spectrum", "method": {"name": "harmonic modes at Γ, from force constants by displacements in r²SCAN", "program": "The DFT code, with our own scripts for the modes and their symmetries", "known_error": "In our tests on 11 magnets with a gap, ten of them with a U, half of 62 measured Raman lines were met within 1.2%, and nine in ten within 3.8%."}, "notes": ["Only a few kinds of bond are examined in naming a mode's motion, so it may also stretch others.", "The magnetic order has less symmetry than the atoms, and the modes are averaged over its domains, so any splitting that it causes is left out.", "Scattering by magnons is left out.", "The remaining notes are on the crystal's structure and ground state.", "r²SCAN can choose the wrong magnetic order, or give one to a crystal that really has none."], "caution": "The crystal's structure or ground state is in some doubt; see the notes after the results.", "values": {"lines_allowed_by_symmetry": 9, "strongest_line_cm-1": null, "strongest_line_percent_of_area": null, "strongest_line_efficiency_1e-9_per_cm_per_sr": null, "total_efficiency_1e-9_per_cm_per_sr": null, "lines": [{"frequency_cm-1": 133, "symmetry": "B2g", "kinetic_energy_and_motion": "Sr 96%"}, {"frequency_cm-1": 175, "symmetry": "Ag", "kinetic_energy_and_motion": "Sr 99%"}, {"frequency_cm-1": 180, "symmetry": "B3g", "kinetic_energy_and_motion": "O 72%, Sr 28%"}, {"frequency_cm-1": 207, "symmetry": "B3g", "kinetic_energy_and_motion": "Sr 72%, O 28%"}, {"frequency_cm-1": 280, "symmetry": "B2g", "kinetic_energy_and_motion": "O 96%"}, {"frequency_cm-1": 283, "symmetry": "B1g", "kinetic_energy_and_motion": "O 100%"}, {"frequency_cm-1": 391, "symmetry": "Ag", "kinetic_energy_and_motion": "O 99%"}, {"frequency_cm-1": 504, "symmetry": "B3g", "kinetic_energy_and_motion": "O 100%; stretches Rh–O"}, {"frequency_cm-1": 554, "symmetry": "Ag", "kinetic_energy_and_motion": "O 100%; stretches Rh–O"}], "optical_modes_by_where_symmetry_allows_them": {"Raman": "3Ag + B1g + 2B2g + 3B3g", "infrared": "5B1u + 5B2u + 4B3u", "neither Raman nor infrared": "Au"}}, "structure": {"cell": {"a": 3.821, "b": 6, "c": 11.838}, "sites": [["Ba", "2a", 0, 0, 0], ["Sr", "4j", 0.5, 0, 0.2867], ["Rh", "2c", 0.5, 0.5, 0], ["O", "2d", 0.5, 0, 0.5], ["O", "8l", 0, 0.2356, 0.3728]], "relaxed_in": "r²SCAN", "starting_structure": "a calculated one, made by putting other elements into a structure from the Materials Project or the Crystallography Open Database and relaxing it with the learned potential PET-OMat"}, "ground_state": {"method": "r²SCAN", "program": "dft", "energy_above_hull_meV_per_atom": 0, "magnetic_order": "antiferromagnetic"}, "notes_on_the_results": {"notes": ["The lines' areas aren't calculated. The DFT code gives a magnet's only in a GGA, and in PBEsol without a U this one has no gap, or almost none.", "A separate calculation of its harmonic spectrum, by frozen waves, found no imaginary mode at its own wavevectors.", "The remaining notes are on the crystal's structure and ground state.", "In its magnetic order, a distortion shifts atoms by up to 0.02 Å, which is averaged out in the structure that is given.", "Without a U, the gap in r²SCAN of a compound with moments on an open d shell can be several times too narrow.", "The ground state leaves out spin–orbit coupling, which is strong on Rh, and can change or remove the moments, and with them the order and any gap."]}, "run_times": {"this_property": ["r²SCAN finite-difference Γ-point phonons with their ground state (36 atoms, 100 k-points, spin-polarised): 68 min on 16 vCPUs (Intel Xeon).", "PBEsol single point (36 atoms, 25 k-points, spin-polarised): 15 s on 16 vCPUs (Intel Xeon).", "Together these used 18 vCPU-hours."]}}